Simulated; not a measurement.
{"formula": "Co2MnTi3(PO4)6", "space_group": "P1", "property": "refractive index and optical absorption", "method": {"name": "r²SCAN+U by independent particles, moved to HSE06's gap, without excitons, local fields, phonons or spin–orbit coupling", "program": "dft", "known_error": "We have no test on magnets, and in our tests on 54 other crystals with direct gaps over 1.2 eV, it missed the refractive index measured below the gap by 3% on average."}, "notes": ["In a magnet one shift for all transitions is crude, and those within an ion's own shell, which colour many such crystals, are missing.", "The onsets share the error of HSE06's gap. In our tests on 44 magnetic insulators of 3d metals, HSE06 missed the measured gap, mostly an edge of absorption, by 0.7 eV on average, and was usually too wide.", "The remaining notes are on the crystal's structure and ground state.", "In our tests on oxides, the gap in r²SCAN with a U missed measured ones by 0.5 eV on average, and was about as often too wide as too narrow.", "r²SCAN+U can choose the wrong magnetic order, or give one to a crystal that really has none.", "With a U, an order of the d orbitals can distort a crystal far more than it really does."], "caution": "The crystal's structure or ground state is in some doubt; see the notes after the results.", "structure": {"cell": {"a": 8.459, "b": 8.462, "c": 8.462, "alpha": 61.05, "beta": 61.16, "gamma": 61.14}, "sites": [["Co", "1a", 0, 0, 0], ["Co", "1a", 0.5, 0.4993, 0.4979], ["Mn", "1a", 0.1427, 0.1432, 0.1393], ["Ti", "1a", 0.3508, 0.3528, 0.3496], ["Ti", "1a", 0.644, 0.645, 0.6418], ["Ti", "1a", 0.8548, 0.8555, 0.8533], ["P", "1a", 0.0444, 0.4588, 0.7396], ["P", "1a", 0.2443, 0.9481, 0.5457], ["P", "1a", 0.4566, 0.743, 0.0416], ["P", "1a", 0.5473, 0.2454, 0.9457], ["P", "1a", 0.7419, 0.0455, 0.4547], ["P", "1a", 0.9463, 0.5468, 0.2429], ["O", "1a", 0.0008, 0.62, 0.8071], ["O", "1a", 0.0402, 0.2684, 0.8939], ["O", "1a", 0.0844, 0.9426, 0.7424], ["O", "1a", 0.1151, 0.4923, 0.3073], ["O", "1a", 0.1833, 0.9711, 0.3962], ["O", "1a", 0.2422, 0.4437, 0.581], ["O", "1a", 0.2667, 0.8985, 0.0364], ["O", "1a", 0.3087, 0.1167, 0.4918], ["O", "1a", 0.3983, 0.1855, 0.966], ["O", "1a", 0.4056, 0.7518, 0.5766], ["O", "1a", 0.4395, 0.5851, 0.2396], ["O", "1a", 0.492, 0.3094, 0.1148], ["O", "1a", 0.5244, 0.6553, 0.8889], ["O", "1a", 0.5796, 0.4068, 0.7499], ["O", "1a", 0.5841, 0.2437, 0.4387], ["O", "1a", 0.6183, 0.8099, 0.9985], ["O", "1a", 0.6537, 0.8932, 0.5215], ["O", "1a", 0.7433, 0.0846, 0.9421], ["O", "1a", 0.7506, 0.5777, 0.4047], ["O", "1a", 0.809, 0.001, 0.6166], ["O", "1a", 0.8918, 0.5276, 0.6509], ["O", "1a", 0.8964, 0.0419, 0.2642], ["O", "1a", 0.9414, 0.7434, 0.0828], ["O", "1a", 0.9675, 0.398, 0.1825]], "relaxed_in": "r²SCAN+U (U = 2.3 eV on Co, 1.7 eV on Mn and 1.4 eV on Ti)", "starting_structure": "a calculated one from the Materials Project"}, "values": {"refractive_index_at_long_wavelengths": 1.84, "electronic_permittivity": 3.39, "refractive_index_at_589_nm": 1.92, "refractive_index_at_589_nm_by_polarisation": {"at 54° from c": 1.91, "at 53° from a": 1.92, "at 33° from b": 1.93}, "birefringence_at_long_wavelengths": 0.018, "birefringence_at_589_nm": 0.014, "abbe_number": null, "onset_of_direct_absorption_at_1_per_μm_eV": 2.31, "onset_above_band_gap_eV": 0.16, "onset_of_direct_absorption_at_10_per_μm_eV": 2.84, "direct_absorption_at_589_nm_per_μm": 0, "efficiency_of_an_ideal_solar_cell_0.5_μm_thick_by_direct_absorption_percent": 8.7}, "ground_state": {"method": "r²SCAN+U", "program": "dft", "energy_above_hull_meV_per_atom": 29, "magnetic_order": "antiferromagnetic"}, "notes_on_the_results": {"notes": ["Every transition is moved up by 0.97 eV, which makes the least direct gap 2.16 eV, as in HSE06. That is also its band gap, to within 0.02 eV.", "The transition across r²SCAN+U's least direct gap is forbidden or nearly so: its Kane energy 2|p|²/m is under 0.01 eV. No transition at that point up to 3.0 eV higher has a mean Kane energy of 1 eV.", "Some polarisation reaches 1 per μm at 2.28 eV, and at 2.39 eV all of them do, a spread of 0.11 eV. The first polarisation lies at 33° from c and the last at 21° from a, 22° apart. In between, the strongest absorption falls back to 1.1 per μm, at 2.36 eV.", "Up to 9 eV, the mean ε₂, smoothed by 0.1 eV, has peaks of 0.57 at 2.8 eV and 3.1 at 5.0 eV.", "The mean index rises by 0.0295 from 656 to 486 nm, for an Abbe number of 31.2, which doesn't count, since the crystal absorbs at or near those wavelengths.", "Sunlight (AM1.5G) offers 11.6 mA/cm² above the band gap of 2.14 eV, of which a film 500 nm thick on a mirror, with no reflection at its front, absorbs 5.2. With only the radiative loss of a perfect absorber with that gap, a film's efficiency would be 8.7%.", "The remaining notes are on the crystal's structure and ground state.", "The crystal's structure is within 0.1 Å of space group R3.", "The crystal's relaxation began in space group R3 with 36 atoms in the primitive cell, and didn't keep that symmetry."]}, "run_times": {"this_property": ["HSE06 single point with band energies (72 atoms, 4 k-points, bands at 5 k-points, spin-polarised): 4.0 min on 32 vCPUs (AMD EPYC).", "r²SCAN+U single point with independent-particle optics (72 atoms, 60 k-points, 30-point k-mesh for the optics, 515 bands, k·p interpolation between the k-points, spin-polarised): 6.8 min on 32 vCPUs (AMD EPYC).", "r²SCAN+U single point with independent-particle optics (72 atoms, 60 k-points, 1 k-point for the optics, 149 empty bands, spin-polarised): 49 min on 16 vCPUs (AMD EPYC).", "Together these used 19 vCPU-hours."]}}